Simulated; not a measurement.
{"formula": "Rb2NaPbF6", "space_group": "I4/m", "property": "effective masses", "method": {"name": "r²SCAN without spin–orbit coupling or phonons, as the bare bands' conductivity masses, averaged over each edge's carriers at 300 K", "program": "The DFT code and BoltzTraP2 26.3.1"}, "notes": ["A carrier's mass is the harmonic mean over directions.", "The distance to the next band is the least at one k-point, among the states within 0.1 eV of the edge.", "The moments are held in their order, which a real crystal may have lost at 300 K. Another order, even of nearly the same energy, can halve or double a heavy mass.", "The remaining notes are on the crystal's structure and ground state.", "r²SCAN can choose the wrong magnetic order, or give one to a crystal that really has none."], "caution": "Some of these results are doubtful; see the notes after them.", "values": {"electron_mass_mₑ": 3.2, "electron_masses_by_direction_mₑ": {"in the ab plane": 2.7, "along c": 4.8}, "electron_density_of_states_mass_mₑ": 2.4, "effective_density_of_conduction_states_at_300_K_per_cm3": 9.5e+19, "distance_to_the_next_conduction_band_of_its_spin_eV": "over 5", "hole_mass_mₑ": 7.4, "hole_masses_by_direction_mₑ": {"in the ab plane": 5.3, "along c": 31}, "hole_density_of_states_mass_mₑ": 6.8, "effective_density_of_valence_states_at_300_K_per_cm3": 4.4e+20, "distance_to_the_next_valence_band_of_its_spin_eV": 2.92}, "structure": {"cell": {"a": 6.266, "c": 9.022}, "sites": [["Rb", "4d", 0, 0.5, 0.25], ["Na", "2a", 0, 0, 0], ["Pb", "2b", 0, 0, 0.5], ["F", "4e", 0, 0, 0.252], ["F", "8h", 0.2101, 0.2928, 0]], "relaxed_in": "r²SCAN", "starting_structure": "a calculated one from the Open Quantum Materials Database"}, "ground_state": {"method": "r²SCAN", "program": "dft", "energy_above_hull_meV_per_atom": 41, "magnetic_order": "antiferromagnetic"}, "notes_on_the_results": {"notes": ["Electrons: 2.72 mₑ in the ab plane and 4.79 along c, with a harmonic mean of 3.17. Their density-of-states mass, with all bands and valleys, is 2.44 mₑ. At the edge's own wavevector, the next band of its spin lies 5.05 eV higher. Among the states within 0.1 eV of the edge, that vertical distance falls to about 5.03 eV.", "The gap of these bands, 0.40 eV, is well under HSE06's, 1.28, so their edges may be other states than the real ones, or have other shapes.", "The magnetic cell is twice as large as the crystal's primitive cell. That folds the bands, so the next band can be the same one, brought from another wavevector.", "The remaining notes are on the crystal's structure and ground state.", "In r²SCAN, a gap as narrow as this crystal's is often half the real one, or less.", "By the formula's charges, its Pb has a partly filled s shell, so in the real crystal those ions may split into two valences, and have no moments. In our tests the lowest forms of BaBiO₃, SrBiO₃ and BiO₂ had two Bi sites and no moments."], "on_the_method": {"known_error": "We have no test on magnets or on bands as narrow as its electrons' and holes', whose masses depend strongly on the functional, and whose real carriers often hop as small polarons."}}, "run_times": {"this_property": ["r²SCAN single point with band energies, 4 runs (20 atoms, 256 k-points, spin-polarised): from 25 s (bands at 28 k-points) to 80 s (bands at 320 k-points) on 16 vCPUs, summing to 3.3 min.", "BoltzTraP2, band interpolation and Boltzmann transport (20 atoms, 4 bands, 177 irreducible k-points): 2 s on 4 vCPUs (Intel Xeon).", "Together these used 52 vCPU-minutes."]}}